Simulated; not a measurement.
{"formula": "CsDyS2", "space_group": "R-3m", "property": "large polarons", "method": {"name": "r²SCAN+rVV10, by Fröhlich's model and Feynman's solution of it, from the band masses, the Born charges and the vibrations at Γ, with the response to a field in r²SCAN", "program": "our DFT code", "known_error": "In our tests on six simple semiconductors and halides, the electrons' coupling lay within 20% of the value that follows from measurements in five (listed by Devreese, arXiv:cond-mat/0004497) and was half of it in CuCl (whose measured phonon we took from memory), and holes, edges of d or f bands and compounds of Pb, Bi or Po weren't tested; none of those tests used our PAW files with 4f in the core."}, "notes": ["With 4f held in the core, the band edges are those of the other electrons, and the real crystal may have a 4f level between them.", "Masses are in electron masses, at the polar phonons' energy from each band edge, and α is the Fröhlich coupling. The model leaves out short-range forces, which can trap a carrier whatever its α.", "Here k is in the reciprocal vectors of the cell that is given.", "The remaining notes are on the crystal's structure and ground state.", "Dy is calculated as trivalent, with its 4f electrons held in the core, so their moment and levels are left out. Its PAW file is pslibrary's, regenerated with an added f projector that was set by agreement with VASP.", "The gap in r²SCAN+rVV10 is usually too narrow, but the 4f levels that are left out, above all Pr's and Tb's, can really lie inside a wide gap, and make the real one narrower still."], "values": {"electron_frohlich_coupling": 1.85, "electron_polaron_binding_meV": 63, "electron_polaron_mass_m_e": 0.69, "hole_frohlich_coupling": 2.4, "hole_polaron_binding_meV": 81, "hole_polaron_mass_m_e": 1.4, "mean_longitudinal_polar_phonon_meV": 33}, "structure": {"cell": {"a": 4.052, "c": 24.061}, "sites": [["Cs", "3a", 0, 0, 0], ["Dy", "3b", 0, 0, 0.5], ["S", "6c", 0, 0, 0.2276]], "relaxed_in": "r²SCAN+rVV10", "starting_structure": "a calculated one from the Materials Project"}, "ground_state": {"method": "r²SCAN+rVV10", "program": "our DFT code", "energy_above_hull_meV_per_atom": 0, "magnetic_order_without_4f_moments": "none"}, "notes_on_the_results": {"notes": ["ε∞ is 4.67 and ε₀ is 11.7, and 1/ε∞ − 1/ε₀, as a mean over directions, is 0.127. The longitudinal polar modes that screen most lie between 27 and 36 meV.", "Electrons, at the zone-boundary point k = (0, 0.5, 1): the conductivity mass is 0.46, and α uses ⟨√m⟩² = 0.51. Summed over the polar modes, α is 1.85, and with a mean phonon of 33 meV the length √(ħ/2mω) is 15.1 Å. The polaron is bound by 62.8 meV, and its mass is 0.69. With the band's anisotropy, the coupling is taken to add to the polaron's mass as α = 2.07 would in a round band. By direction and band, the masses run from about 0.29 to 1.3 or more, so one mass stands for them only roughly.", "Holes, at Γ: the conductivity mass is 0.79, and α uses ⟨√m⟩² = 0.85, over 2 bands. Summed over the polar modes, α is 2.40, and with a mean phonon of 33 meV the length √(ħ/2mω) is 11.7 Å. The polaron is bound by 81.1 meV, and its mass is 1.4. With the band's anisotropy, the coupling is taken to add to the polaron's mass as α = 2.84 would in a round band. The bands' mixing, which is left out, would make the polaron heavier. By direction and band, the masses run from about 0.26 to 2.7 or more, so one mass stands for them only roughly."]}, "run_times": {"this_property": ["Our DFT code, r²SCAN+rVV10 finite-difference Γ-point phonons with their ground state (4 atoms, 196 k-points): 83 s on 16 vCPUs (Intel Xeon).", "Our DFT code, r²SCAN DFPT permittivity and Born charges with their ground state (4 atoms, 196 k-points, 256-point k-mesh for the field's response in a reduced basis, 672-point k-mesh for the sum of the electric susceptibility): 2.0 min on 4 vCPUs (AMD EPYC).", "Our DFT code, r²SCAN+rVV10 single point with band energies, 2 runs (4 atoms, 100 k-points): 3 s (bands at 56 k-points) and 4 s (bands at 98 k-points) on 4 vCPUs (AMD EPYC).", "Together these used 31 vCPU-minutes."]}}